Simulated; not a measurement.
{"compound": "Zr2(C7H17N2O)2(OiPr)6", "formula": "C32H76N4O8Zr2", "g_per_mol": 827.4, "ligands_with_charges_guessed_from_their_bond_lengths": {"C7H17N2O": "CN(C)CC([O-])CN(C)C, bound by 1 N and 1 O to 2 metal atoms", "OiPr": "CC(C)[O-], bound 5 by 1 O, 1 by 1 O to 2 metal atoms"}, "crystal": "The start is a measured structure (at 203 K, Fleeting et al., 1999, doi:10.1039/a901666j; COD 7027343). Some of its sites were disordered, and only one of each was kept. As it's used here, it's in C2/c and is made of molecules, with 4 C32H76N4O8Zr2 in a primitive cell.", "method": "Plane-wave PAW DFT in VASP 6.6.1, at 520 eV, without spin–orbit coupling. rev-vdW-DF2 relaxed the crystal, with its cell and in its starting symmetry unless a mode at Γ proved clearly unstable, and the free molecule. r²SCAN-D4, r²SCAN+rVV10 and, in all but the dearest crystals, PBE0-D4 are single points on those structures. The compound is taken to stay this crystal and to evaporate whole: melting, other crystal forms, the loss of a ligand and decomposition weren't calculated, so a value doesn't show that it can be sublimed. Each molecule is in a cube that keeps it over 9 Å from its images, with a dipole correction. The crystal's k-mesh is 2×2×1 for its energies, in a primitive cell of 12.3×12.4×32.1 Å, and repeats over at least 10.5 Å for its relaxation. This crystal has no PBE0-D4, as it would probably have taken over 10 hours on the one machine of 32 CPUs that a run has. No other size of molecule was tried in the vapour. Its vibrations weren't calculated, so it has no vapour pressure, and the crystal's stability is untested.", "known_errors": ["In a check against measurements, rev-vdW-DF2 met our marks for enthalpies and temperatures, but missed our mark for changes between like compounds. They're mostly halides, carbonyls, cyclopentadienyls and β-diketonates, with no amide or alkoxide. Some vibrations, single points and gases' shapes were redone after its first scores.", "On 69 measured crystals the enthalpy's mean error was 13% in rev-vdW-DF2, 13% in r²SCAN-D4, 19% in r²SCAN+rVV10 and 11% in PBE0-D4, with biases of +8%, +3%, +17% and +3%. Part of that is the measurements', as two of one compound differ by 13% on average, in the 39 that have several. In rev-vdW-DF2 the change between 92 like pairs was off by 14 kJ/mol (81% of its mean size), with the right sign in 40 of the 53 changes of 10 kJ/mol or more.", "On 29, the kelvins at which a measured pressure is reached were off by 8%, 12%, 8% and 12%, in that order of methods, and the pressures by a mean 1.0, 1.6, 1.0 and 1.7 powers of ten. For the 16 metal-organics, hypothetical packings included, log10 of the calculated pressure over the measured one averaged +1.2, +1.9, +0.1 and +2.4, and 9 M(acac)3's entropies of sublimation were 12 to 20% too high, which r²SCAN+rVV10's high enthalpies offset.", "Hypothetical packings were off by 24% in 25 enthalpies and 15% in 6 temperatures, in rev-vdW-DF2. The worst temperature, ZrBr4's, was off by -44%.", "A second DFT program, our DFT code, repeated 44 early crystals' static energies on the same structures. It differed by a mean 1.5% in r²SCAN+rVV10, but was always lower in rev-vdW-DF2: by 4 to 7% for compounds with carbon, and by up to 18% for halides.", "In small crystals, 680 eV (six tested) or finer grids (five) moved the static energies by 0.6% at most. Another 3 Å on the least vacuum and the mesh's least repeat (eleven) moved them by up to 0.3%, or 2% in SbI3. A larger cell for the vibrations moved six crystals' entropies by up to 1.6%, and their lowest optical modes by up to 7%, but in 39 whose first cell had forces of over 0.04 eV/Å it moved the entropy by up to 6%, and in 17 of those a low mode by 10 to 58%. ", "For a random 30 early molecules of over 35 atoms, a longer search of the gas's shapes, from another seed, gained at most 0.6 kJ/mol (0.3% of the static energy). "], "spin": {"net_unpaired_electrons": "0", "about": "No other spin of the crystal's own molecule was calculated. The monomer's spin was chosen separately."}, "sublimation": [{"change": "Zr2(C7H17N2O)2(OiPr)6, crystal → Zr2(C7H17N2O)2(OiPr)6, gas", "static_energy_kJ_per_mol": {"rev-vdW-DF2": 185.2, "r²SCAN-D4": 159.6, "r²SCAN+rVV10": 195.5, "range": "35.9 kJ/mol, 20% of their mean size"}, "enthalpy_at_298_K_kJ_per_mol_guessed_as_2RT_less": {"rev-vdW-DF2": 180.2, "r²SCAN-D4": 154.7, "r²SCAN+rVV10": 190.6, "range": "35.9 kJ/mol, 20% of their mean size"}}, {"change": "1/2 Zr2(C7H17N2O)2(OiPr)6, crystal → ZrC16H38N2O4 (the monomer), gas", "static_energy_kJ_per_mol": {"rev-vdW-DF2": 174.5, "r²SCAN-D4": 161.8, "r²SCAN+rVV10": 187.3, "range": "25.5 kJ/mol, 15% of their mean size"}, "enthalpy_at_298_K_kJ_per_mol_guessed_as_2RT_less": {"rev-vdW-DF2": 169.6, "r²SCAN-D4": 156.8, "r²SCAN+rVV10": 182.4, "range": "25.6 kJ/mol, 15% of their mean size"}}], "parts_of_the_first_static_energy_kJ_per_mol": {"parting_the_rigid_molecules_in_rev-vdW-DF2": 195.4, "their_relaxing_in_the_gas_in_rev-vdW-DF2": -10.2, "the_D4_term_of_r²SCAN-D4": 118.3}, "in_rev-vdW-DF2": {"mean_bonds_Å": {"measured": {"Zr–O": 2.093, "Zr–N": 2.509, "Zr to Zr (bridged, and perhaps no bond)": 3.29}, "relaxed_crystal": {"Zr–O": 2.114, "Zr–N": 2.53, "Zr to Zr (bridged, and perhaps no bond)": 3.298}, "gas": {"Zr–O": 2.115, "Zr–N": 2.524, "Zr to Zr (bridged, and perhaps no bond)": 3.301}}, "crystal": {"density_g_per_cm3": 1.31, "short_contacts_between_molecules_Å": {"N···H": 2.46, "C···H": 2.7, "H···H": 2.21}, "space_group": "C2/c", "hall_symbol": "-C 2yc", "cell_Å_and_degrees": [21.613, 12.311, 32.148, 90.0, 101.182, 90.0], "fractional_sites": "Zr 0.6358 0.4759 0.6581; Zr 0.7649 0.4662 0.6179; O 0.6451 0.5663 0.7097; O 0.5560 0.5339 0.6256; O 0.6021 0.3394 0.6771; O 0.7621 0.4919 0.5564; O 0.8552 0.4365 0.6422; O 0.7383 0.4178 0.6773; O 0.6674 0.4001 0.6024; O 0.6963 0.5874 0.6284; N 0.5631 0.1840 0.5463; N 0.6477 0.8680 0.5946; N 0.7669 0.2688 0.5975; N 0.8112 0.6566 0.6241; C 0.5697 0.1583 0.5031; C 0.9984 0.6687 0.5519; C 0.6561 0.9331 0.6331; C 0.5939 0.9061 0.5635; C 0.5975 0.5435 0.7709; C 0.5757 0.7087 0.7235; C 0.9962 0.0712 0.5555; C 0.9446 0.9967 0.6134; C 0.5878 0.1465 0.6831; C 0.5038 0.2797 0.6938; C 0.6688 0.5587 0.5087; C 0.7754 0.5515 0.4872; C 0.9579 0.4031 0.6248; C 0.9464 0.4400 0.6995; C 0.7966 0.4851 0.7452; C 0.7368 0.3098 0.7406; C 0.5875 0.2923 0.5600; C 0.6413 0.7524 0.6030; C 0.6242 0.6229 0.7424; C 0.9971 0.0693 0.6032; C 0.5745 0.2595 0.6989; C 0.7318 0.4987 0.5135; C 0.9150 0.3901 0.6571; C 0.7745 0.3864 0.7176; C 0.6520 0.2914 0.5899; C 0.7020 0.7019 0.6279; C 0.8171 0.2466 0.5735; C 0.7760 0.1977 0.6352; C 0.8368 0.6848 0.6687; C 0.8611 0.6695 0.5991; C 0.7048 0.2471 0.5697; C 0.7578 0.7290 0.6071; H 0.6192 0.1665 0.4999; H 0.5404 0.2117 0.4791; H 0.5552 0.0736 0.4955; H 0.9954 0.6839 0.5852; H 0.9834 0.5842 0.5441; H 0.9642 0.7238 0.5315; H 0.7007 0.9122 0.6547; H 0.6169 0.9221 0.6509; H 0.6578 0.0197 0.6248; H 0.5932 0.8651 0.5329; H 0.5976 0.9944 0.5594; H 0.5480 0.8893 0.5732; H 0.6336 0.4838 0.7850; H 0.5572 0.4990 0.7522; H 0.5812 0.5868 0.7969; H 0.5966 0.7666 0.7039; H 0.5587 0.7540 0.7486; H 0.5351 0.6690 0.7030; H 0.9504 0.1010 0.5380; H 0.5337 0.6241 0.5481; H 0.5036 0.4887 0.5441; H 0.9469 0.9923 0.6478; H 0.9499 0.9136 0.6017; H 0.8977 0.0276 0.5982; H 0.6389 0.1334 0.6863; H 0.5657 0.1375 0.6493; H 0.5691 0.0825 0.7012; H 0.9945 0.8614 0.7051; H 0.9818 0.7196 0.7119; H 0.9811 0.7737 0.6600; H 0.6401 0.5241 0.5302; H 0.6771 0.6455 0.5166; H 0.6423 0.5536 0.4758; H 0.7549 0.5496 0.4530; H 0.8212 0.5096 0.4922; H 0.7839 0.6375 0.4964; H 0.9345 0.3760 0.5930; H 0.5014 0.8551 0.6346; H 0.9718 0.4888 0.6225; H 0.9162 0.4324 0.7233; H 0.9562 0.5269 0.6954; H 0.9917 0.3994 0.7117; H 0.8271 0.5375 0.7303; H 0.8239 0.4589 0.7762; H 0.7555 0.5328 0.7503; H 0.6959 0.3527 0.7487; H 0.7669 0.2799 0.7701; H 0.7191 0.2391 0.7210; H 0.5550 0.3326 0.5776; H 0.5903 0.3453 0.5324; H 0.6297 0.7096 0.5723; H 0.6020 0.7360 0.6201; H 0.6653 0.6648 0.7621; H 0.9890 0.1537 0.6137; H 0.5962 0.2647 0.7332; H 0.7217 0.4144 0.5013; H 0.9092 0.3014 0.6624; H 0.8167 0.3424 0.7116; H 0.6473 0.2412 0.6177; H 0.7105 0.7322 0.6610; H 0.8133 0.3050 0.5472; H 0.8633 0.2558 0.5943; H 0.8130 0.1627 0.5607; H 0.7744 0.1109 0.6257; H 0.7393 0.2138 0.6537; H 0.8222 0.2149 0.6553; H 0.8766 0.6308 0.6809; H 0.8006 0.6743 0.6880; H 0.8534 0.7703 0.6713; H 0.9007 0.6161 0.6124; H 0.8778 0.7548 0.6002; H 0.8428 0.6455 0.5661; H 0.6990 0.1587 0.5632; H 0.7045 0.2898 0.5394; H 0.7445 0.7141 0.5727; H 0.7719 0.8154 0.6118"}, "gas": {"Zr2(C7H17N2O)2(OiPr)6": {"search": "The learned potential OrbMol-v2 relaxed 40 shaken starts, with any groups turned, and no other isomer tried. DFT relaxed the shape that it has in the crystal's start, and the potential's lowest. The second ended lower, by 0.8 kJ/mol. It was then relaxed again from the form that DFT gave the same ligands on another metal, which lowered it by 2.5 kJ/mol.", "ligand_atoms_at_bonding_distance": "Zr has 6 O; Zr has 2 N and 5 O", "dipole_D": 3.87, "structure_Å": "Zr -0.115 -0.591 -1.512; Zr -0.485 0.293 1.647; O -1.682 -0.189 -2.631; O 1.316 0.146 -2.642; O 0.225 -2.507 -1.888; O 0.877 1.379 2.604; O -1.869 -0.083 3.038; O -1.479 -1.086 0.294; O 1.103 -0.611 0.351; O -0.371 1.269 -0.291; N 4.325 -2.447 0.579; N 0.086 4.664 -1.728; N 0.635 -1.623 2.818; N -1.740 2.500 1.608; C 5.661 -2.003 0.206; C 4.078 -3.794 0.084; C -1.056 4.920 -2.596; C 1.286 5.286 -2.271; C -3.184 -1.073 -4.279; C -2.060 1.177 -4.572; C 2.161 0.597 -4.843; C 3.430 1.294 -2.765; C 0.866 -4.822 -2.062; C 0.807 -3.302 -4.085; C 2.791 2.416 1.550; C 2.127 2.952 3.938; C -3.695 -1.311 4.056; C -2.346 0.363 5.379; C -3.903 -1.096 0.038; C -2.538 -3.142 -0.485; C 3.318 -1.495 0.112; C 0.304 3.233 -1.512; C -2.652 0.177 -3.579; C 2.499 0.255 -3.392; C 0.177 -3.634 -2.732; C 2.172 1.886 2.844; C -2.898 -0.007 3.998; C -2.652 -1.898 0.393; C 1.927 -1.705 0.723; C -0.779 2.575 -0.650; C 0.750 -1.380 4.267; C -0.129 -2.867 2.599; C -3.121 2.294 1.133; C -1.766 3.177 2.916; C 1.994 -1.746 2.241; C -1.000 3.345 0.645; H 5.854 -1.006 0.628; H 5.798 -1.945 -0.900; H 6.410 -2.703 0.607; H 4.102 -3.844 -1.031; H 3.095 -4.157 0.417; H 4.846 -4.478 0.475; H -1.977 4.508 -2.159; H -0.926 4.474 -3.610; H -1.193 6.006 -2.714; H 1.126 6.370 -2.381; H 1.567 4.875 -3.269; H 2.132 5.127 -1.585; H -3.608 -1.775 -3.545; H -2.362 -1.581 -4.809; H -3.968 -0.816 -5.010; H -2.816 1.506 -5.303; H -1.220 0.713 -5.113; H -1.676 2.062 -4.042; H 3.073 0.658 -5.459; H 1.498 -0.169 -5.272; H 1.641 1.569 -4.888; H 3.614 1.053 -1.708; H 2.972 2.295 -2.817; H 4.397 1.326 -3.293; H 0.415 -5.023 -1.078; H 1.936 -4.603 -1.917; H 0.776 -5.731 -2.678; H 0.293 -2.443 -4.544; H 0.745 -4.160 -4.775; H 1.869 -3.035 -3.950; H 2.268 3.330 1.223; H 3.855 2.664 1.696; H 2.700 1.663 0.753; H 3.142 3.295 4.194; H 1.653 2.553 4.848; H 1.546 3.826 3.597; H -3.041 -2.145 4.358; H -4.131 -1.547 3.075; H -4.512 -1.233 4.790; H -1.663 1.222 5.311; H -1.792 -0.481 5.820; H -3.168 0.620 6.066; H -4.064 -0.284 0.761; H -4.796 -1.742 0.047; H -3.793 -0.661 -0.968; H -2.504 -2.860 -1.549; H -3.409 -3.798 -0.323; H -1.623 -3.707 -0.257; H 3.218 -1.508 -1.000; H 3.646 -0.482 0.398; H 1.261 3.104 -0.979; H 0.392 2.670 -2.470; H -3.500 0.668 -3.048; H 3.017 -0.731 -3.377; H -0.890 -3.901 -2.902; H 2.813 1.054 3.214; H -3.610 0.796 3.700; H -2.740 -2.225 1.448; H 1.490 -2.644 0.328; H -1.723 2.512 -1.230; H 1.246 -0.416 4.439; H -0.253 -1.342 4.702; H 1.331 -2.189 4.753; H 0.379 -3.725 3.085; H -0.230 -3.061 1.525; H -1.132 -2.747 3.029; H -3.636 3.266 0.991; H -3.677 1.704 1.873; H -3.118 1.748 0.182; H -0.741 3.258 3.298; H -2.364 2.592 3.624; H -2.211 4.188 2.824; H 2.489 -2.670 2.602; H 2.588 -0.889 2.595; H -0.021 3.578 1.094; H -1.534 4.300 0.470"}, "ZrC16H38N2O4 (the monomer)": {"search": "The learned potential OrbMol-v2 relaxed 56 shaken starts, with its groups turned and its ligands swung about the metal. DFT relaxed the shape that it has in the crystal's start, and the potential's lowest. The second ended lower, by 2.7 kJ/mol. The potential then pulled loose donor atoms onto the metal, and searched again if that helped. DFT relaxed the result, which lowered it by 5.0 kJ/mol.", "net_unpaired_electrons": 0, "ligand_atoms_at_bonding_distance": "Zr has 2 N and 4 O", "dipole_D": 2.71, "structure_Å": "Zr 0.148 0.160 0.083; O -0.916 -1.305 -0.800; O -1.266 1.116 1.042; O 0.537 1.429 -1.359; O 1.847 0.334 1.242; N 2.041 -1.404 -0.853; N 0.149 -1.444 2.093; C 1.621 -2.780 -1.174; C 2.513 -0.767 -2.098; C -2.695 -0.416 -2.186; C -2.484 -2.888 -1.700; C -2.133 3.358 0.963; C -3.610 1.374 1.505; C -0.349 2.958 -2.989; C 1.540 3.612 -1.428; C 3.102 -1.375 0.192; C -2.276 -1.472 -1.163; C -2.212 1.983 1.621; C 0.884 2.483 -2.222; C 2.522 -0.860 1.518; C -0.178 -0.616 3.272; C -0.783 -2.578 2.022; C 1.556 -1.897 2.190; H 1.265 -3.296 -0.274; H 2.463 -3.357 -1.607; H 0.786 -2.741 -1.884; H 2.827 0.262 -1.890; H 1.687 -0.739 -2.824; H 3.361 -1.331 -2.536; H -2.544 0.596 -1.780; H -2.080 -0.515 -3.096; H -3.756 -0.528 -2.463; H -1.882 -3.037 -2.612; H -3.542 -3.068 -1.948; H -2.170 -3.634 -0.954; H -2.384 3.278 -0.107; H -1.115 3.765 1.050; H -2.835 4.063 1.437; H -4.361 2.012 1.997; H -3.637 0.379 1.975; H -3.885 1.262 0.444; H -0.086 3.749 -3.709; H -1.097 3.359 -2.286; H -0.805 2.120 -3.538; H 0.819 4.031 -0.708; H 1.882 4.420 -2.094; H 2.404 3.229 -0.864; H 3.881 -0.662 -0.119; H 3.580 -2.368 0.299; H -2.910 -1.346 -0.256; H -1.965 2.095 2.699; H 1.623 2.098 -2.959; H 3.372 -0.678 2.208; H -1.212 -0.257 3.191; H 0.497 0.249 3.305; H -0.066 -1.210 4.202; H -0.707 -3.228 2.917; H -0.584 -3.167 1.117; H -1.811 -2.192 1.953; H 1.642 -2.878 1.702; H 1.828 -2.049 3.253"}}}, "run_times": ["r²SCAN single point on a molecule, to choose its spin, in VASP (122 atoms): 274 s on 32 vCPUs (AMD EPYC).", "rev-vdW-DF2 relaxation of a crystal and its cell in VASP (488 atoms): 7,281 s on 32 vCPUs (AMD EPYC).", "single points on a crystal, up to r²SCAN+rVV10, in VASP (488 atoms): 16,373 s on 32 vCPUs (Intel Xeon).", "rev-vdW-DF2 single point on a molecule in its crystal's shape, in VASP (122 atoms): 496 s on 32 vCPUs (AMD EPYC).", "a search of a molecule's shapes, with the learned potential OrbMol-v2, 4 runs (61 to 122 atoms): 268 to 557 s each on 8 vCPUs (AMD EPYC, Intel Xeon).", "rev-vdW-DF2 relaxation of a molecule in VASP, 3 runs (122 atoms): 2,674 to 11,889 s each on 32 vCPUs (AMD EPYC, Intel Xeon).", "single points on a molecule, up to r²SCAN+rVV10, in VASP (122 atoms): 759 s on 32 vCPUs (AMD EPYC).", "single points on a molecule, up to PBE0, in VASP (122 atoms): 2,064 s on 32 vCPUs (Intel Xeon).", "r²SCAN single point on a molecule, to choose its spin, in VASP (61 atoms): 84 s on 16 vCPUs (Intel Xeon).", "rev-vdW-DF2 relaxation of a molecule in VASP, 3 runs (61 atoms): 997 to 3,540 s each on 16 vCPUs (AMD EPYC).", "single points on a molecule, up to r²SCAN+rVV10, in VASP (61 atoms): 703 s on 16 vCPUs (AMD EPYC).", "single points on a molecule, up to PBE0, in VASP (61 atoms): 667 s on 16 vCPUs (Intel Xeon)."]}